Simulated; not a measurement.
{"material": "A free film of polar orthorhombic (Pca2₁) ZrO2 with (111) faces, 8 layers of cations thick, at its crystal's own lattice, with 1 × (OH⁻ added on the polarisation's positive face and H⁺ added on its negative one) in the cell", "series": ["A free film of polar orthorhombic (Pca2₁) ZrO2 with (111) faces, at its crystal's own lattice, with 1 × (OH⁻ added on the polarisation's positive face and H⁺ added on its negative one) in the cell. What changes is the thickness.", "A free film of polar orthorhombic (Pca2₁) ZrO2 with (111) faces, 8 layers of cations thick, at its crystal's own lattice. What changes is what cancels the polarisation's bound charge.", "A free film of a compound in the phase polar orthorhombic (Pca2₁) with (111) faces, 8 layers of cations thick, at its crystal's own lattice, with 1 × (OH⁻ added on the polarisation's positive face and H⁺ added on its negative one) in the cell. What changes is the compound."], "method": "Plane-wave PAW DFT in VASP 6.6.1, with static nuclei and a 600 eV cutoff, on a neutral periodic film of Zr32O65H2 with 14 Å of vacuum and a dipole correction. It was cut from the crystal's r²SCAN+rVV10 structure (indexed on a cell of 5.273, 5.062 and 5.085 Å at 90.0°, 90.0° and 90.0°), with a face of 7.175 × 7.310 Å at 60.8°. Energies are on a 1×2 k-mesh that is shifted off Γ. Levels are on a 2×2 one with Γ, which can miss a band's edge, and so are HSE06's energies, as differences from r²SCAN+rVV10's. One-shot HSE06 is HSE06's energy and levels on r²SCAN+rVV10's orbitals, without self-consistency. There is no vibrational energy, substrate or electrode. The learned potential PET-MAD, with an electrostatic term of ours, relaxed 792 arrangements of a face on 1 cut of the crystal, with the inside held, and then 48 whole films. It also relaxed 2 starts made from the forms that like films take at another thickness or strain, in a smaller cell or in a like compound. With steps from PET-MAD, r²SCAN+rVV10 relaxed 4 structures, and this is the lowest that keeps the phase. The others ended +0.04, +0.09 and +0.16 eV from it. No larger cell was searched, and no other phase unless this film or a like one fell into it. Every atom was free, with no symmetry. The other functionals' values are single points on that structure and on its crystal's. By our own marks, a film keeps its phase if at most a twentieth of its middle layers' bonds break, as few are new, and as vectors they lie within 0.35 Å of the crystal's on average. A bond that moves by over 1.2 Å counts as broken.", "known_errors": ["We have no measured energy for this sort of ending.", "The crystals' ionisation energies in HSE06, one-shot or self-consistent, against 9 from photoemission on oxides and GaN: 7% off on average (our mark is 10%), and 3 are too large in size; the changes between them are 71% off (mark 50%), and 24 of 27 go the right way. This missed our marks.", "A search with twice the effort, from another seed, found a lower form, by over 0.02 J/m², in 3 of 34 films with an ending or moved ions that keep their phase. The largest gain was 0.09 J/m², or 8% of their mean surface energy.", "The records give the forms so found, but a film with no such start may have missed as much.", "With hydrogen on the faces, the levels depend on which of several nearly tied arrangements is lowest. In 33 of our first 94 watered films with several forms, those within 0.1 eV of each other differed by over 0.5 eV in the vacuum's step, and by up to 1.9 eV, or 30% of an ionisation energy.", "In PBEsol, Quantum ESPRESSO's energies for each area differ from VASP's by 1.1% on average, in 82 of our bare films.", "On average over the 319 of our bare ZrO2 films that had both, one-shot HSE06 differs from self-consistent HSE06 by 0.2% in the energy for each area, +0.05 eV (+0.6%) in the ionisation energy and +0.12 eV (+2.4%) in the gap."], "thickness_at_the_crystal's_density_nm": 2.37, "r²SCAN+rVV10_phase": "Of the 137 bonds that its middle has as cut, it has broken 0, and it has made 0 new. As vectors they lie 0.02 Å from the crystal's. The coordination there is 6.8. So it keeps its phase.", "energies": {"about": "The film's energy over that of its crystal and the gases, for the area of its two faces, so it's their mean. The cell takes up 1 H2O, as free molecules at 0 K.", "surface_energy_J_per_m2": {"r²SCAN+rVV10": 1.167, "r²SCAN": 0.963, "PBEsol": 0.931, "LDA": 1.097, "one-shot HSE06": 0.917, "spread_as_percent_of_the_main_value": 21}, "the_compound's_usual_phase": "monoclinic (P2₁/c)", "the_film's_energy_over_that_phase's_crystal_and_the_gases_meV_per_cation": {"r²SCAN+rVV10": 243.1, "r²SCAN": 221.9, "PBEsol": 218.5, "LDA": 236.0, "one-shot HSE06": 226.0}, "its_own_crystal's_part_of_that_meV_per_cation": {"r²SCAN+rVV10": 34.8, "r²SCAN": 50.0, "PBEsol": 52.3, "LDA": 40.1, "one-shot HSE06": 62.4}, "energy_of_the_change_from_the_bare_film_eV": {"for": "each pair of charges", "r²SCAN+rVV10": -2.934, "r²SCAN": -2.676, "PBEsol": -2.55, "LDA": -3.025, "one-shot HSE06": -2.307, "methods_agree_on_the_sign": "yes"}}, "r²SCAN+rVV10_stress": {"about": "The film's stress beyond its crystal's, as the mean of its two faces. It's positive where a face would shrink, and x is along the cell's first axis.", "surface_stress_N_per_m": {"xx": 5.16, "yy": 2.78, "xy": 0.13}}, "r²SCAN+rVV10_polarisation": {"the_crystal's_bound_charge_by_formal_charges": "0.91 e on each face of the cell (32 μC/cm²), positive on the bottom", "opposite_charge_of_the_moved_ions_e": 1, "cations'_mean_shift_against_the_anions_along_x_y_and_the_normal_A": {"in_the_crystal": [0.205, -0.115, -0.169], "in_the_film's_middle": [0.206, -0.118, -0.181]}, "about_that_shift": "The film's is the crystal's, plus the mean change in each middle cation's offset from the centre of the 8 anions that are its nearest in the unstrained crystal.", "that_shift_in_the_middle_along_the_crystal's_as_percent_of_it": 103}, "levels_eV": {"the_top's_vacuum_over_the_bottom's": {"r²SCAN+rVV10": -0.54, "r²SCAN": -0.54, "PBEsol": -0.49, "LDA": -0.49}, "about_the_edges": "Against the vacuum beside each face. The film's own edges are its last filled and first empty levels, wherever in the film they lie. The crystal's edges are those of the bulk, placed by the mean potential at the middle layers' cations, so they leave out surface states and confinement.", "the_film's_own_edges": {"r²SCAN+rVV10": {"top": {"ionisation_energy": 5.99, "electron_affinity": 2.01}, "bottom": {"ionisation_energy": 6.53, "electron_affinity": 2.55}, "gap": 3.97}, "one-shot HSE06": {"top": {"ionisation_energy": 6.75, "electron_affinity": 1.54}, "bottom": {"ionisation_energy": 7.29, "electron_affinity": 2.08}, "gap": 5.21}}, "the_crystal's_edges": {"r²SCAN+rVV10": {"top": {"ionisation_energy": 6.38, "electron_affinity": 2.0}, "bottom": {"ionisation_energy": 6.93, "electron_affinity": 2.54}, "gap": 4.39}, "one-shot HSE06": {"top": {"ionisation_energy": 7.13, "electron_affinity": 1.52}, "bottom": {"ionisation_energy": 7.67, "electron_affinity": 2.07}, "gap": 5.6}}, "change_in_the_crystal's_ionisation_energy_from_the_bare_film_as_the_faces'_mean": {"r²SCAN+rVV10": -0.76, "one-shot HSE06": -0.76, "methods_agree_on_the_sign": "yes"}}, "r²SCAN+rVV10_structure": {"about": "Coordinations are Hoppe's effective ones, with their weighted bond lengths. An anion's charge is Bader's, with its hydrogens'. A face's anions are those down to 1.2 Å under its outer layer of cations.", "space_group_within_0.05_A": "P1", "its_cut_leaves_two_like_faces": false, "the_crystal": {"coordination": 6.8, "bond_A": 2.148, "bader_charge_e": 2.68, "anions": ["4 O on 3 cations at 2.12 Å, -1.33 e", "4 O on 4 cations at 2.19 Å, -1.35 e"]}, "layers_of_cations_from_the_top": {"coordination": [5.8, 6.7, 6.8, 6.8, 6.8, 6.8, 6.7, 6.0], "bond_A": [2.125, 2.147, 2.148, 2.148, 2.148, 2.149, 2.148, 2.149], "bader_charge_e": [2.66, 2.68, 2.68, 2.68, 2.68, 2.68, 2.68, 2.65]}, "spacings_between_them_A": [2.954, 2.971, 2.966, 2.966, 2.964, 2.958, 2.975], "their_changes_from_the_crystal's_percent": [-0.4, 0.2, 0.0, 0.0, -0.1, -0.3, 0.3], "each_face's_anions_and_any_foreign_ones_inside": {"top": ["1 O on 2 cations at 2.01 Å, -1.28 e", "4 O on 3 cations at 2.16 Å, -1.34 e", "2 O on 4 cations at 2.19 Å, -1.34 e", "1 OH on 2 cations at 2.22 Å, -0.72 e"], "bottom": ["1 O on 2 cations at 2.03 Å, -1.28 e", "4 O on 3 cations at 2.19 Å, -1.33 e", "2 O on 4 cations at 2.20 Å, -1.35 e", "1 OH on 2 cations at 2.27 Å, -0.70 e"]}, "cell_A": [[7.175, 0.0, 0.0], [3.572, 6.378, 0.0], [0.0, 0.0, 38.8]], "fractional_positions": {"H": "0.3136 0.2516 0.8198; 0.3774 0.8384 0.1802", "O": "0.2670 0.2063 0.8000; 0.7576 0.9105 0.7901; 0.3275 0.8088 0.7839; 0.8117 0.2836 0.7835; 0.1638 0.5844 0.7722; 0.6887 0.6322 0.7516; 0.1512 0.1337 0.7430; 0.5301 0.2164 0.7420; 0.9526 0.8990 0.7217; 0.4192 0.5937 0.7133; 0.0060 0.4929 0.7104; 0.4933 0.9403 0.7077; 0.8224 0.2849 0.6939; 0.3490 0.3085 0.6753; 0.8138 0.8117 0.6671; 0.1985 0.8974 0.6651; 0.6062 0.5831 0.6445; 0.0721 0.2866 0.6377; 0.6669 0.1757 0.6343; 0.1541 0.6253 0.6311; 0.4819 0.9683 0.6176; 0.0105 0.9912 0.5989; 0.4724 0.4915 0.5901; 0.8543 0.5849 0.5887; 0.2639 0.2651 0.5684; 0.7310 0.9723 0.5613; 0.3283 0.8578 0.5579; 0.8148 0.3088 0.5546; 0.1416 0.6522 0.5411; 0.6705 0.6754 0.5224; 0.1329 0.1744 0.5137; 0.5135 0.2683 0.5122; 0.9231 0.9487 0.4920; 0.3909 0.6560 0.4849; 0.9888 0.5409 0.4814; 0.4746 0.9925 0.4781; 0.8016 0.3357 0.4648; 0.3306 0.3593 0.4459; 0.7933 0.8576 0.4373; 0.1720 0.9526 0.4358; 0.5830 0.6321 0.4157; 0.0501 0.3410 0.4084; 0.6494 0.2240 0.4051; 0.1342 0.6759 0.4016; 0.4607 0.0203 0.3890; 0.9905 0.0433 0.3695; 0.4539 0.5397 0.3611; 0.8268 0.6384 0.3590; 0.2431 0.3149 0.3389; 0.7063 0.0278 0.3325; 0.3138 0.9074 0.3293; 0.7948 0.3598 0.3249; 0.1170 0.7046 0.3153; 0.6513 0.7264 0.2914; 0.1105 0.2249 0.2843; 0.4882 0.3230 0.2818; 0.8871 0.0023 0.2646; 0.3369 0.7356 0.2606; 0.9805 0.5885 0.2519; 0.4462 0.0473 0.2487; 0.7606 0.4082 0.2323; 0.3135 0.3972 0.2126; 0.7729 0.8990 0.2083; 0.0759 0.0544 0.2081; 0.4356 0.7204 0.1957", "Zr": "0.9984 0.9473 0.7708; 0.0046 0.4207 0.7649; 0.4929 0.9630 0.7647; 0.4920 0.4931 0.7634; 0.6832 0.6246 0.6929; 0.6676 0.1143 0.6919; 0.1638 0.1605 0.6888; 0.1503 0.6527 0.6856; 0.3436 0.3037 0.6169; 0.3322 0.7932 0.6141; 0.8212 0.8479 0.6123; 0.8113 0.3352 0.6096; 0.0033 0.9878 0.5405; 0.9920 0.4769 0.5379; 0.4823 0.5302 0.5357; 0.4709 0.0192 0.5331; 0.6637 0.6712 0.4641; 0.6522 0.1603 0.4614; 0.1423 0.2141 0.4593; 0.1310 0.7027 0.4567; 0.3242 0.3541 0.3877; 0.3125 0.8439 0.3851; 0.8030 0.8968 0.3830; 0.7910 0.3858 0.3801; 0.9856 0.0351 0.3114; 0.9711 0.5307 0.3084; 0.4604 0.5806 0.3070; 0.4519 0.0705 0.3041; 0.6426 0.7308 0.2348; 0.1224 0.2712 0.2323; 0.6338 0.2028 0.2318; 0.1234 0.7691 0.2252"}}, "run_times": ["a crystal's r²SCAN+rVV10 relaxation in VASP, with steps from PET-MAD, 2 runs (12 atoms): 274 to 1,361 s each on 16 vCPUs (AMD EPYC).", "a search of the faces with the learned potential PET-MAD, 5 runs (96 to 99 atoms): 288 to 635 s each on 16 vCPUs (AMD EPYC, Intel Xeon).", "a film's r²SCAN+rVV10 relaxation in VASP, with steps from PET-MAD, 13 runs (96 to 99 atoms): 741 to 3,698 s each on 32 vCPUs (AMD EPYC, Intel Xeon).", "relaxations with the learned potential PET-MAD, 3 runs (96 to 99 atoms): 54 to 65 s each on 8 vCPUs (AMD EPYC, Intel Xeon).", "a film's single points in VASP, in r²SCAN+rVV10, r²SCAN, PBEsol and the LDA, with Bader's charges by critic2, 2 runs (96 to 99 atoms): 1,956 to 2,543 s each on 32 vCPUs (AMD EPYC).", "a film's one-shot HSE06 single point in VASP, after one in r²SCAN+rVV10, 2 runs (96 to 99 atoms): 1,969 to 4,048 s each on 32 vCPUs (AMD EPYC, Intel Xeon).", "a crystal's single points in VASP, in r²SCAN+rVV10, r²SCAN, PBEsol and the LDA, with Bader's charges by critic2 (12 atoms): 209 s on 8 vCPUs (Intel Xeon).", "a crystal's one-shot HSE06 single point in VASP, after one in r²SCAN+rVV10, 3 runs (12 atoms): 171 to 297 s each on 8 vCPUs (AMD EPYC).", "a crystal's single points in VASP, in r²SCAN+rVV10, r²SCAN, PBEsol and the LDA, with Bader's charges by critic2, 2 runs (12 atoms): 179 to 240 s each on 16 vCPUs (AMD EPYC).", "a molecule's r²SCAN+rVV10 relaxation in VASP, and its single points in the other functionals (3 atoms): 457 s on 16 vCPUs (AMD EPYC)."]}